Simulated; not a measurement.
{"formula": "Ti2AlC", "space_group": "P6_3/mmc", "property": "relaxed structure and ground state", "method": {"name": "BLYP", "program": "dft", "in_general": "The crystal is relaxed with density functional theory in a plane-wave PAW code, using BLYP, a GGA functional, with spin. DFT starts from a learned potential's guess (PET-MAD or PET-OMat) where that lies near the starting structure, and from the starting structure too where the guess goes far. A few collinear magnetic orders are tried wherever a moment survives, and the relaxation keeps the starting symmetry unless such an order lowers it. All this is at 0 K, for perfectly ordered crystals, without zero-point energy, spin–orbit coupling, a Hubbard U or long-range dispersion forces."}, "values": {"volume_Å3_per_atom": 14.45, "density_g_per_cm3": 3.87, "formation_energy_eV_per_atom": -0.702, "band_gap_eV": 0.0, "magnetic_order": "none"}, "structure": {"cell": {"a": 3.109, "c": 13.815}, "sites": [["Ti", "4f", "1/3", "2/3", 0.5832], ["Al", "2c", "1/3", "2/3", 0.25], ["C", "2a", 0, 0, 0]], "relaxed_in": "BLYP", "starting_structure": "a calculated one from the Materials Project", "before_relaxation": {"space_group": "P6_3/mmc", "cell": {"a": 3.057, "c": 13.686}, "sites": [["Ti", "4f", "1/3", "2/3", 0.584], ["Al", "2c", "1/3", "2/3", 0.25], ["C", "2a", 0, 0, 0]]}}, "notes_on_the_results": {"notes": ["Relaxed Ti₂AlC: space group P6_3/mmc, 8 atoms in the primitive cell, 14.45 Å³ per atom, 3.87 g/cm³", "Neighbours: Ti has 3 C at 2.13 Å, 9 Ti (3 at 2.92 and 6 at 3.11 Å) and 3 Al at 2.92 Å. Al has 6 Ti at 2.92 Å and 6 Al at 3.11 Å [anticuboctahedron]. C has 6 Ti at 2.13 Å [CTi₆ octahedron, angles 86 to 94°].", "Formation energy: −0.702 eV per atom, from hcp Ti (space group P6_3/mmc), fcc Al (space group Fm-3m) and graphite (space group P6_3/mmc).", "Magnetism: no moments. No lower state came from starting with parallel spins.", "Band gap (BLYP): none, so it is a metal. The density of states at the Fermi level, averaged over about 0.1 eV, is 0.36 per eV per atom."]}, "run_times": {"this_calculation": ["BLYP single point, 5 runs (8 atoms): from 2 s (363 k-points, light settings) to 8 s (1,024 k-points) on 4 vCPUs, summing to 31 s.", "BLYP relaxation (8 atoms, 432 k-points, 6 steps): 24 s on 4 vCPUs (Intel Xeon).", "BLYP single point with band energies (8 atoms, 507 k-points, bands at 164 k-points): 7 s on 4 vCPUs (Intel Xeon).", "Together these used 4.1 vCPU-minutes."]}}